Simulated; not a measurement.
{"material": "amorphous SiO₂/largely crystalline HfO₂ with an oxide layer of B, at 3.6×10¹⁴ cations/cm²", "family": "thinner and thicker dipole layers between amorphous silica and largely crystalline hafnia", "design": {"dopant": "B", "codopant": null, "share": 50, "cations": 4}, "added_cations_1e14_per_cm2": {"B": 3.63}, "method": "Learned potentials made this structure. NEP89 quenched the two films, and PET-MAD relaxed them, and then, with every mass set to 25 u, melted the middle of the stack at 5000 K, held it at 3200 K for 4.5 ps, cooled it to 1400 K in 9 ps and then to 100 K, and relaxed it. r²SCAN at 500 eV (PAW, Γ point, dipole correction) then relaxed it for up to 12 steps, towards 0.12 eV/Å. Atoms tagged 0 stayed where the potentials put them, and those tagged 2 moved as one body. The undoped stacks' and crystalline oxides' values were calculated beforehand in the DFT code, with the same PAW files. A threshold shift is the vacuum step of a blank, which is the same stack with a layer of HfO₂, less this stack's. The blank's layer has as many cations as this one. What HSE06 adds to the blank is taken from a blank with eight. No cell was tested for whether bonds still join the silica to the hafnia.", "check_against_measurements": "At this dose the method failed its check. With La, Al and Y, mean shifts from the blank were 0.165 V off, where predicting no shift gives 0.166, though the three came out in the measured order. From the stack with no layer, which wasn't the check's zero, they were 0.05 V off. The measured values were interpolated or scaled from other doses, and the other elements and quantities are unchecked at this one. No measured shift was compared for B.", "limits": "There is no silicon channel, gate metal or fixed charge, and the layer was put at the interface by hand. The potentials have no explicit long-range electrostatics. PET-MAD's energies favour large dipoles more than r²SCAN's do, so it probably exaggerates differences between layers. The slab's free faces can set its gap. The melt's height is fixed by an assumed volume for each oxide, which the added thickness mostly repeats.", "note": "This is one small glass. Its step scatters from glass to glass by 0.6 to 1.2 V, depending on the layer, so only the mean of many is a prediction. A state's shares are as the DFT code divides it among the atoms, and another division would give other shares.", "zero_of_the_shifts": "The blank only adds HfO₂ to HfO₂, which should shift nothing, yet its vacuum step lies 0.21 ± 0.05 V from that of the stack with no layer, for an unknown cause. So the zero of these shifts is unsure by about that much, and those from the blank were mostly more negative than the measured ones. This layer's mean shift is negative from the blank and positive from the stack with no layer, so the calculation doesn't show which way it moves a threshold.", "threshold_shift_of_all_cells_V": {"mean": -0.098, "standard_error": 0.08, "cells": 127, "mean_from_the_stack_with_no_layer": 0.111}, "r2SCAN": {"vacuum_step_hafnia_less_silica_eV": -0.588, "slab_gap_eV": 4.22, "highest_filled_state_shares": {"O": 0.94, "Si": 0.0, "Hf": 0.06, "B": 0.0}, "lowest_empty_state_shares": {"O": 0.39, "Si": 0.0, "Hf": 0.61, "B": 0.0}, "threshold_shift_V": -0.683, "largest_force_left_eV_per_angstrom": 0.084, "dopants": {"B": {"effective_coordination_number": 2.93, "oxygen_bond_angstrom": 1.372, "share_of_its_oxygens_on_Si": 0.67, "share_of_its_oxygens_on_Hf": 0.5}}, "Si_O_Si_bridges": 39, "oxygens_on_one_Si": 18, "O_O_bonds": 0}, "structure_from_the_learned_potentials": {"cell_angstrom": [10.5, 10.5, 28.0], "elements": "O O Si Si O O O O O Si O O O Si Si Si O O Si O Si O O Si O Si O Si O O O O O O O Si Si O Si O Si Si Si O O O Si Si O Si O O O O Si O O Si O O O O O O Si O O O O O Si O Hf O O O O Hf Hf Hf O O O O O Hf O Hf O Hf O O O O Hf Hf O O Hf O O O Hf Hf Hf O O O O Hf O O Hf O O Hf Hf O O O O O O O O Hf O Hf O O O O Hf O O O Hf Hf O Hf O O Hf O O O O B B O O B O B", "tags": "0101110001010011111010110011101101100000001000010100000110111011010100112212122211112121211122221212111212221122211211221221111211121221222112121111111111", "positions_angstrom": [[4.548, 9.423, 6.484], [9.895, 3.453, 9.578], [1.286, 8.733, 9.093], [0.475, 2.296, 10.016], [8.323, 3.749, 15.052], [1.945, 2.858, 10.5], [8.358, 1.677, 8.654], [8.595, 7.397, 7.947], [8.01, 4.345, 7.759], [0.11, 7.312, 15.614], [7.079, 8.586, 5.994], [10.276, 1.123, 10.939], [4.397, 6.359, 8.871], [4.321, 5.8, 7.374], [4.28, 7.837, 12.309], [1.946, 6.155, 12.217], [9.24, 9.034, 10.192], [4.918, 7.775, 13.806], [4.513, 7.2, 15.264], [0.946, 1.65, 8.636], [9.361, 7.53, 9.425], [2.76, 8.645, 8.405], [8.884, 0.425, 15.399], [4.096, 5.686, 10.312], [8.089, 6.135, 5.768], [7.242, 4.876, 6.414], [2.663, 7.614, 12.39], [3.509, 2.757, 10.012], [4.178, 1.997, 11.366], [6.336, 0.711, 5.512], [4.615, 9.256, 11.632], [8.982, 7.599, 12.778], [6.229, 2.314, 7.551], [4.443, 5.558, 15.124], [4.412, 4.105, 10.048], [0.662, 1.818, 7.025], [0.393, 9.435, 6.418], [3.767, 2.085, 8.486], [6.037, 2.273, 5.954], [2.039, 2.406, 6.449], [8.977, 3.139, 8.223], [6.831, 1.205, 8.552], [10.302, 9.985, 11.047], [0.237, 0.528, 6.119], [6.647, 10.227, 7.931], [4.456, 2.57, 5.813], [3.451, 2.866, 7.068], [8.258, 0.099, 16.882], [1.895, 8.942, 5.976], [9.269, 6.169, 12.048], [9.952, 2.892, 6.94], [6.951, 3.549, 5.442], [3.434, 4.455, 7.35], [9.718, 8.455, 5.825], [8.378, 7.651, 6.36], [6.341, 1.062, 10.073], [0.375, 6.044, 12.008], [3.227, 8.516, 6.831], [8.812, 9.314, 17.702], [8.636, 4.957, 12.926], [0.43, 7.894, 14.124], [3.613, 6.975, 6.504], [2.561, 5.626, 10.808], [4.888, 6.587, 11.413], [6.135, 9.835, 6.433], [8.791, 6.406, 10.482], [0.512, 7.299, 9.269], [9.007, 7.444, 15.7], [0.296, 9.447, 8.031], [5.799, 5.492, 6.808], [3.545, 4.526, 14.223], [1.28, 9.563, 10.471], [1.405, 0.146, 21.028], [5.24, 8.901, 20.549], [9.397, 3.891, 17.928], [0.036, 0.15, 22.501], [9.269, 6.892, 18.331], [9.242, 1.896, 22.128], [1.404, 7.147, 21.027], [9.242, 8.895, 22.131], [5.532, 7.695, 16.439], [6.797, 10.042, 16.442], [4.027, 6.955, 18.653], [2.98, 7.659, 15.613], [5.285, 7.15, 22.507], [5.701, 0.366, 11.786], [8.097, 0.146, 22.557], [0.239, 5.442, 18.287], [2.517, 1.896, 20.745], [0.036, 2.1, 18.359], [4.324, 0.344, 15.03], [2.3, 5.315, 13.56], [0.037, 7.149, 22.502], [8.096, 3.647, 22.555], [3.989, 8.895, 22.132], [6.653, 7.147, 21.033], [6.883, 5.44, 17.061], [10.489, 5.402, 20.544], [0.083, 8.758, 18.51], [7.765, 1.897, 20.745], [1.234, 7.15, 18.947], [4.125, 3.852, 18.221], [7.659, 3.569, 16.983], [1.404, 3.647, 21.028], [5.196, 5.396, 18.463], [8.096, 7.146, 22.558], [5.285, 0.148, 22.506], [7.766, 5.398, 20.744], [1.196, 3.672, 18.907], [5.092, 2.016, 18.376], [7.767, 8.896, 20.745], [5.285, 3.648, 22.507], [3.989, 5.396, 22.133], [6.55, 7.419, 18.882], [0.715, 2.003, 16.444], [3.99, 1.895, 22.134], [6.167, 0.736, 14.929], [3.118, 9.168, 17.458], [10.49, 8.901, 20.545], [5.239, 5.401, 20.55], [3.162, 3.238, 15.08], [0.036, 3.648, 22.5], [2.844, 3.647, 22.555], [6.839, 10.355, 13.253], [0.737, 0.159, 18.812], [10.392, 1.503, 14.687], [3.427, 1.338, 17.634], [6.654, 0.146, 21.034], [6.174, 2.21, 16.496], [6.6, 3.567, 18.869], [5.572, 1.99, 13.168], [2.845, 0.146, 22.556], [7.672, 7.33, 17.16], [10.489, 1.901, 20.543], [2.518, 8.897, 20.741], [8.58, 1.471, 17.723], [9.241, 5.396, 22.13], [6.653, 3.647, 21.033], [5.238, 1.902, 20.549], [2.831, 1.441, 15.775], [5.851, 0.102, 18.886], [2.844, 7.146, 22.555], [4.91, 8.718, 18.39], [2.517, 5.397, 20.743], [0.979, 8.484, 16.568], [0.576, 5.937, 16.326], [9.949, 3.038, 13.511], [8.966, 3.935, 13.84], [2.435, 8.445, 16.575], [1.568, 0.672, 14.385], [4.296, 3.97, 12.855], [4.664, 2.732, 12.508], [10.199, 9.632, 12.639], [10.017, 8.374, 13.209]]}, "structure_after_r2SCAN": {"cell_angstrom": [10.5, 10.5, 28.0], "elements": "O O Si Si O O O O O Si O O O Si Si Si O O Si O Si O O Si O Si O Si O O O O O O O Si Si O Si O Si Si Si O O O Si Si O Si O O O O Si O O Si O O O O O O Si O O O O O Si O Hf O O O O Hf Hf Hf O O O O O Hf O Hf O Hf O O O O Hf Hf O O Hf O O O Hf Hf Hf O O O O Hf O O Hf O O Hf Hf O O O O O O O O Hf O Hf O O O O Hf O O O Hf Hf O Hf O O Hf O O O O B B O O B O B", "tags": "0101110001010011111010110011101101100000001000010100000110111011010100112212122211112121211122221212111212221122211211221221111211121221222112121111111111", "positions_angstrom": [[4.548, 9.423, 6.484], [9.895, 3.485, 9.557], [1.286, 8.733, 9.093], [0.467, 2.331, 9.998], [8.208, 3.852, 14.866], [1.928, 2.887, 10.486], [8.358, 1.677, 8.654], [8.595, 7.397, 7.947], [8.01, 4.345, 7.759], [-0.009, 7.573, 15.401], [7.079, 8.586, 5.994], [10.249, 1.167, 10.893], [4.397, 6.359, 8.871], [4.321, 5.8, 7.374], [4.166, 7.866, 12.169], [1.836, 6.156, 12.089], [9.219, 9.062, 10.115], [4.776, 7.869, 13.665], [4.329, 7.262, 15.088], [0.946, 1.65, 8.636], [9.358, 7.553, 9.391], [2.76, 8.645, 8.405], [8.447, 0.756, 15.301], [4.048, 5.667, 10.284], [8.089, 6.135, 5.768], [7.242, 4.876, 6.414], [2.555, 7.616, 12.231], [3.486, 2.759, 10.002], [4.122, 1.997, 11.363], [6.336, 0.711, 5.512], [4.515, 9.259, 11.451], [8.864, 7.639, 12.626], [6.229, 2.314, 7.551], [4.264, 5.623, 14.976], [4.402, 4.094, 10.045], [0.662, 1.818, 7.025], [0.393, 9.435, 6.418], [3.767, 2.085, 8.486], [6.037, 2.273, 5.954], [2.039, 2.406, 6.449], [8.977, 3.139, 8.223], [6.831, 1.205, 8.552], [10.248, 10.036, 10.979], [0.237, 0.528, 6.119], [6.647, 10.227, 7.931], [4.456, 2.57, 5.813], [3.451, 2.866, 7.068], [7.964, 0.408, 16.853], [1.895, 8.942, 5.976], [9.166, 6.199, 11.925], [9.952, 2.892, 6.94], [6.951, 3.549, 5.442], [3.434, 4.455, 7.35], [9.718, 8.455, 5.825], [8.378, 7.651, 6.36], [6.313, 1.088, 10.059], [0.266, 6.058, 11.886], [3.227, 8.516, 6.831], [8.686, 9.657, 17.552], [8.481, 5.001, 12.75], [0.36, 7.967, 13.876], [3.613, 6.975, 6.504], [2.49, 5.608, 10.7], [4.816, 6.57, 11.388], [6.135, 9.835, 6.433], [8.71, 6.423, 10.369], [0.512, 7.299, 9.269], [8.914, 7.886, 15.459], [0.296, 9.447, 8.031], [5.799, 5.492, 6.808], [3.396, 4.53, 14.122], [1.24, 9.579, 10.466], [1.22, 0.534, 20.758], [5.055, 9.288, 20.279], [9.251, 4.198, 17.684], [-0.148, 0.538, 22.231], [9.122, 7.232, 18.058], [9.057, 2.284, 21.858], [1.22, 7.534, 20.757], [9.057, 9.282, 21.861], [5.344, 7.77, 16.242], [6.559, 10.096, 16.422], [3.891, 7.429, 18.432], [2.804, 7.733, 15.438], [5.1, 7.537, 22.237], [5.592, 0.366, 11.721], [7.912, 0.534, 22.286], [0.063, 5.777, 18.068], [2.332, 2.284, 20.474], [-0.121, 2.44, 18.129], [4.234, 0.536, 14.78], [2.161, 5.294, 13.418], [-0.147, 7.537, 22.231], [7.912, 4.034, 22.285], [3.805, 9.282, 21.862], [6.469, 7.534, 20.763], [6.858, 5.772, 16.821], [10.305, 5.79, 20.274], [-0.027, 9.117, 18.252], [7.58, 2.284, 20.474], [1.088, 7.498, 18.673], [4.025, 4.295, 17.855], [7.511, 3.866, 16.786], [1.22, 4.034, 20.757], [5.061, 5.856, 18.158], [7.912, 7.533, 22.288], [5.101, 0.536, 22.235], [7.581, 5.785, 20.474], [1.045, 4.015, 18.641], [4.914, 2.427, 18.135], [7.583, 9.283, 20.475], [5.101, 4.036, 22.237], [3.804, 5.783, 21.863], [6.413, 7.824, 18.605], [0.494, 2.181, 16.221], [3.805, 2.283, 21.864], [6.108, 0.877, 14.788], [3.036, 9.593, 16.941], [10.306, 9.288, 20.274], [5.054, 5.789, 20.28], [2.985, 3.228, 14.938], [-0.148, 4.035, 22.229], [2.66, 4.035, 22.285], [6.721, 10.342, 13.172], [0.644, 0.504, 18.556], [10.153, 1.577, 14.543], [3.262, 1.664, 17.483], [6.47, 0.533, 20.763], [6.076, 2.394, 16.312], [6.43, 3.951, 18.616], [5.66, 2.101, 13.046], [2.66, 0.534, 22.286], [7.539, 7.705, 16.891], [10.305, 2.289, 20.272], [2.334, 9.284, 20.471], [8.387, 1.778, 17.636], [9.056, 5.784, 21.859], [6.468, 4.034, 20.763], [5.054, 2.289, 20.279], [2.656, 1.409, 15.636], [5.75, 0.519, 18.649], [2.659, 7.534, 22.284], [4.818, 9.145, 18.085], [2.332, 5.784, 20.472], [0.867, 8.768, 16.291], [0.387, 6.19, 16.103], [9.805, 3.086, 13.302], [8.832, 3.994, 13.654], [2.314, 8.701, 16.25], [1.305, 0.665, 14.3], [4.238, 3.998, 12.798], [4.664, 2.784, 12.458], [9.982, 9.735, 12.555], [9.868, 8.444, 13.055]]}, "run_times": ["melt and quench of 2 cells with the learned potential PET-MAD, 64 runs (154 atoms): 2,157 to 5,452 s each on 4 vCPUs (AMD EPYC, Intel Xeon).", "r²SCAN relaxation, 128 runs (154 atoms): 102 to 802 s each on 16 vCPUs (AMD EPYC, Intel Xeon).", "HSE06 single point, 4 runs (154 atoms): 323 to 417 s each on 16 vCPUs (AMD EPYC)."]}